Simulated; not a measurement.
{"formula": "YIn2GaS6", "space_group": "C2/c", "property": "relaxed structure and formation energy", "method": {"name": "r²SCAN+rVV10", "program": "dft"}, "notes": ["A learned potential took the relaxation's first steps, and DFT finished it. No distortion of lower symmetry was looked for, except any that an order of spins or orbitals brings, so the crystal may be unstable against one.", "The hull is built from a list of measured and predicted phases of these elements, in the same method. Most of those were relaxed by a learned potential and then loosely by DFT, which in a few left the potential's cell as it was.", "In our tests the cohesive energies of 22 transition metals missed by 0.4 eV per atom on average, and a compound carries its elements' errors in proportion.", "A label such as S1 counts that element's sites, in the structure's order.", "Our list of phases has no other structure of this formula, so none was compared.", "The gap in r²SCAN+rVV10 is typically 20 to 30% too narrow, by our tests."], "values": {"formation_energy_eV_per_atom": -1.113, "energy_above_hull_meV_per_atom": 91, "cohesive_energy_eV_per_atom": 4.23, "band_gap_eV": 2.11, "gap_is_direct": false, "least_direct_gap_eV": 2.2, "density_g_per_cm3": 3.96, "volume_Å3_per_atom": 24.37, "magnetic_order": "none", "dimensions_of_bonding": 3, "is_polar": false, "nearest_neighbours_Å": {"Ga–S": 2.27, "In–S": 2.47, "Y–S": 2.72}, "neighbours": {"Y": "6 S (2 at 2.72, 2 at 2.78 and 2 at 2.80 Å) [YS₆ octahedron, angles 80 to 110°]", "In": "5 S at 2.47 to 2.75 Å", "Ga": "4 S (2 at 2.27 and 2 at 2.32 Å) [GaS₄, with angles of 99, 103 and 143°]", "S1": "3 In (1 at 2.47, 1 at 2.51 and 1 at 2.66 Å)", "S2": "1 Ga at 2.27 Å, 1 In at 2.49 Å and 1 Y at 2.78 Å", "S3": "1 Ga at 2.32 Å, 2 Y at 2.72 and 2.80 Å and 1 In at 2.75 Å"}, "shortest_distances_of_other_pairs_Å": {"Y–Ga": 3.51, "In–In": 3.56}, "lowest_mixture_of_other_formulas": [{"formula": "InGaS3", "space_group": "Cmc2_1", "share_of_atoms": 0.5, "formation_energy_eV_per_atom": -0.803, "structure_is_from": "the Materials Project"}, {"formula": "Y3InS6", "space_group": "Pnnm", "share_of_atoms": 0.333, "formation_energy_eV_per_atom": -2.021, "structure_is_from": "the Materials Project"}, {"formula": "In2S3", "space_group": "I4_1/amd", "share_of_atoms": 0.167, "formation_energy_eV_per_atom": -0.772, "structure_is_from": "the Materials Project"}], "energy_above_that_mixture_meV_per_atom": 91}, "structure": {"cell": {"a": 11.897, "b": 13.115, "c": 6.724, "beta": 111.69}, "sites": [["Y", "4e", 0, 0.0978, 0.25], ["In", "8f", 0.122, 0.4132, 0.1569], ["Ga", "4e", 0, 0.826, 0.25], ["S", "8f", 0.1183, 0.4102, 0.5272], ["S", "8f", 0.1243, 0.2282, 0.0777], ["S", "8f", 0.1309, 0.0645, 0.6717]], "relaxed_in": "r²SCAN+rVV10", "before_relaxation": {"source": "a calculated one from the Alexandria database", "space_group": "C2/c", "cell": {"a": 12.125, "b": 13.285, "c": 6.842, "beta": 111.74}, "sites": [["Y", "4e", 0, 0.0952, 0.25], ["In", "8f", 0.1188, 0.4122, 0.1524], ["Ga", "4e", 0, 0.8284, 0.25], ["S", "8f", 0.1198, 0.4134, 0.5213], ["S", "8f", 0.1208, 0.2278, 0.0762], ["S", "8f", 0.1297, 0.0638, 0.6702]]}}, "notes_on_the_results": {"notes": ["Through its 6 S, Y shares edges with 2 Y and 3 Ga, and corners with 6 In. Through its 5 S, In shares edges with 2 In, and corners with 3 Y, 2 In (In–S–In 109°) and 2 Ga. Through its 4 S, Ga shares edges with 3 Y, and corners with 4 In.", "The formation energy is relative to hcp Y (ferromagnetic in r²SCAN+rVV10, unlike the real metal; the moments lower that metal by about 40 meV per Y atom), fcc In, α-Ga and orthorhombic S₈.", "No moments survive from a start with parallel spins.", "The band gap is indirect, from Γ to the zone-boundary point k = (0, 1, 0). The least direct gap lies at Γ. Here k is in the reciprocal axes of the conventional cell."], "on_the_method": {"known_error": "On compounds with a large volume per atom in our tests, it missed measured formation enthalpies by 0.06 eV per atom and volumes by 1.7% on average. Its competing phases and elements may have used any of our builds. Put on one zero, their energies agreed within 0.13 meV per atom in nine of ten, but about one magnetic run in fifty ended in another state."}}, "run_times": {"relaxation_and_ground_state": ["The learned potential PET-MAD, first guess at the structure, which DFT may not use (20 atoms): 17 s on 4 vCPUs (AMD EPYC).", "r²SCAN+rVV10 single point, 2 runs (20 atoms): 9 s (24 k-points, spin-polarised) and 14 s (90 k-points) on 16 vCPUs (AMD EPYC).", "r²SCAN+rVV10 relaxation (20 atoms, 24 k-points, 6 steps): 9 s on 16 vCPUs (AMD EPYC).", "r²SCAN+rVV10 single point with band energies, 2 runs (20 atoms, 24 k-points): 10 s (bands at 19 k-points) and 14 s (bands at 68 k-points) on 16 vCPUs (AMD EPYC).", "Together these used 16 vCPU-minutes."]}}